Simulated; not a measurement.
{"formula": "K4NpO5", "space_group": "P-1", "property": "Bader charges", "method": {"name": "r²SCAN+U (U = 1 eV on Np), with Bader's analysis of the density", "program": "our DFT code", "known_error": "In our tests on over 100 crystals, our DFT code's and VASP's mean charges of an element differed by 0.01 e in the median, and by about 0.3 e at most, in perchlorates, where our DFT code's match a calculation with all the electrons."}, "notes": ["Sites are numbered by element in the order of the structure's list, and are given only where an element's atoms differ by 0.05 e or more.", "A Bader charge is not an oxidation state: in a salt it's usually smaller, and in an alloy it also counts how the atoms share the space.", "Our own script averages the atoms' charges, and gives any maximum of the density on a bond between two like atoms of a non-metal or metalloid to those atoms.", "The values leave out spin–orbit coupling.", "The remaining notes are on the crystal's structure and ground state.", "The ground state's moments on neptunium are the spins alone, without the orbital moments that spin–orbit coupling brings. The real moments on neptunium, and their order, may be quite different, or they may vanish.", "With spin–orbit coupling a gap in r²SCAN+U is usually too narrow, so it needn't be nearer the real one than the gap without.", "r²SCAN+U can choose the wrong magnetic order, or give one to a crystal that really has none."], "values": {"mean_charges_e": {"K": 0.83, "Np": 2.74, "O": -1.21}, "charges_of_unlike_sites_e": {"O1": -1.25, "O2": -1.18, "O3": -1.18, "O4": -1.22, "O5": -1.21}, "mean_basin_volumes_Å3": {"K": 19.8, "Np": 14.5, "O": 16.7}}, "structure": {"cell": {"a": 6.423, "b": 6.46, "c": 9.674, "alpha": 108.91, "beta": 101.44, "gamma": 102.31}, "sites": [["K", "1a", 0, 0, 0], ["K", "1f", 0.5, 0, 0.5], ["K", "2i", -0.0028, 0.6103, 0.1994], ["K", "2i", 0.0194, 0.8019, 0.5964], ["K", "2i", 0.4994, 0.8012, 0.0968], ["Np", "2i", 0.4942, 0.4054, 0.3048], ["O", "2i", 0.2899, 0.4072, 0.1109], ["O", "2i", 0.2943, 0.0956, 0.2659], ["O", "2i", 0.3033, 0.2863, 0.657], ["O", "2i", 0.3048, 0.7443, 0.8075], ["O", "2i", 0.3165, 0.5696, 0.4636]], "relaxed_in": "r²SCAN+U (U = 1 eV on Np)", "starting_structure": "a guess, made by putting other elements into another crystal's structure, and relaxing or resizing it with learned potentials"}, "ground_state": {"method": "r²SCAN+U", "program": "our DFT code", "energy_above_hull_meV_per_atom": 0, "magnetic_order": "antiferromagnetic"}, "run_times": {"this_property": ["Our DFT code, r²SCAN+U single point with Bader charges (20 atoms, 120 k-points, spin-polarised): 2.7 min on 16 vCPUs (Intel Xeon)."]}}